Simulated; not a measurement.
{"formula": "LiCa3OsO6", "space_group": "R-3c", "property": "vacancy", "of": {"defect": "Os vacancy", "charge": 0}, "method": {"name": "r²SCAN supercell, relaxed in a fixed cell", "program": "dft", "known_error": "In 25 pure metals the vacancy's energy was 0.3 eV from the measured one on average and up to 1.1 eV off, and five vacancies other than O's in compounds with a gap were 0.2 to 1.1 eV too low; no alloy or metallic compound was checked, and of magnetic compounds only two oxides, whose O vacancies were 0.3 and 0.9 eV too high."}, "notes": ["Only the neutral defect was calculated, though in a crystal with a gap a charged one may cost less.", "The values leave out spin–orbit coupling.", "The remaining notes are on the crystal's structure and ground state.", "With spin–orbit coupling a gap in r²SCAN is usually too narrow, so it needn't be nearer the real one than the gap without.", "The magnetic orders were compared without spin–orbit coupling, which is strong on Os, and can change which is lowest.", "r²SCAN can choose the wrong magnetic order, or give one to a crystal that really has none."], "caution": "The crystal's structure or ground state is in some doubt; see the notes after the results.", "structure": {"cell": {"a": 9.254, "c": 10.748}, "sites": [["Li", "6a", 0, 0, 0.25], ["Ca", "18e", 0.3542, 0, 0.25], ["Os", "6b", 0, 0, 0], ["O", "36f", 0.0288, 0.1847, 0.3937]], "relaxed_in": "r²SCAN", "starting_structure": "a measured one from the Crystallography Open Database"}, "values": {"formation_energy_with_its_atom_put_in_its_element_eV": null, "element_as": null, "change_of_net_moment_muB": null}, "ground_state": {"method": "r²SCAN", "program": "dft", "energy_above_hull_meV_per_atom": 0, "magnetic_order": "antiferromagnetic"}, "notes_on_the_results": {"notes": ["Its energy isn't settled. It changes the moments of atoms over 5.4 Å away by up to 0.6 μB, so the supercell has left the crystal's magnetic state. In a supercell of 88 atoms that repeats every 10.7 Å, the calculation gave 6.82 eV for the vacancy, against hcp Os (space group P6_3/mmc). The cell's net moment changed by 1.16 μB. A lone vacancy's energy in this crystal may be very different, so nothing here counts as a value. A learned potential (PET-OMat) gave DFT its first guess. Six further starting structures for DFT had a new bond or two between the vacancy's anions, or one anion moved into the empty site. Those gave no clearly lower form.", "The remaining notes are on the crystal's structure and ground state.", "Without a U, the gap in r²SCAN of a compound with moments on an open d shell can be several times too narrow."]}, "run_times": {"this_property": ["The learned potential PET-OMat, relaxations of a supercell with a vacancy (87 atoms, 1 defect position): 53 s on 16 vCPUs (Intel Xeon).", "r²SCAN relaxation in a fixed cell, 9 runs (5 k-points, spin-polarised): from 36 s (88 atoms, 5 steps) to 4.8 min (87 atoms, 40 steps) on 16 vCPUs (AMD EPYC), summing to 20 min.", "r²SCAN single point, 12 runs (spin-polarised): from 13 s (22 atoms, 108 k-points) to 47 s (87 atoms, 5 k-points) on 16 vCPUs (AMD EPYC), summing to 6.3 min.", "r²SCAN single point (22 atoms, 20 k-points, spin-polarised): 9 s on 4 vCPUs (AMD EPYC).", "Together these used 7.2 vCPU-hours.", "Its runs, timed or not, include those on the perfect crystal, but not any shared ones behind its element's energy."]}}